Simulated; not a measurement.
{"formula": "HfTiFe4", "space_group": "F-43m", "property": "relaxed structure and formation energy", "method": {"name": "r²SCAN", "program": "dft", "known_error": "On magnetic metals in our tests, it missed measured formation enthalpies by 0.08 eV per atom and volumes by 2% on average. Its competing phases and elements may have used one too. Put on one zero, their energies agreed within 0.13 meV per atom in nine of ten, but about one magnetic run in fifty ended in another state."}, "notes": ["A learned potential took the relaxation's first steps, and DFT finished it. No distortion of lower symmetry was looked for, except any that an order of spins or orbitals brings, so the crystal may be unstable against one.", "The values with spin–orbit coupling rest on a further run, with no atom moved and the spins started along c. All the others leave it out.", "The hull is built from a list of measured and predicted phases of these elements, in the same method. Most of those were relaxed by a learned potential and then loosely by DFT, which in a few left the potential's cell as it was.", "In our tests the cohesive energies of 22 transition metals missed by 0.4 eV per atom on average, and a compound carries its elements' errors in proportion.", "The states at the Fermi level are averaged over about 0.1 eV.", "The formation energy is relative to hcp Hf, ω-Ti (lower in r²SCAN than its usual form) and ferromagnetic bcc Fe.", "r²SCAN puts the magnetic metals Cr, Fe and Co too low in energy beside many of their compounds, so one that has been made can seem unstable, most of all where that element is among its competing phases. In our tests, the formation energies of CoSb, Co₂P, Zr₂Co, HfCo₂, FeGe, FeSi and Cr₃Si lay about 0.1 to 0.2 eV per atom above measured ones, but those of Pt's alloys with Cr or Fe (CrPt₃, FePt, FePt₃ and Fe₃Pt) lay about as far below.", "r²SCAN can give a metal moments that are too large, or that the real one lacks, and can choose the wrong order."], "caution": "Some of these results are doubtful; see the notes after them.", "values": {"formation_energy_eV_per_atom": -0.24, "energy_above_hull_meV_per_atom": 0, "cohesive_energy_eV_per_atom": 5.19, "band_gap_eV": 0.0, "states_at_fermi_level_per_eV_per_atom": 0.59, "unenhanced_sommerfeld_coefficient_mJ_per_K2_per_mol_of_atoms": 1.38, "density_g_per_cm3": 8.96, "volume_Å3_per_atom": 13.89, "magnetic_order": "ferrimagnetic", "kind_of_order_is_decided_in_this_method": true, "net_moment_μB_per_formula_unit": 7.11, "formation_energy_with_spin_orbit_eV_per_atom": -0.243, "band_gap_with_spin_orbit_eV": 0.0, "states_at_fermi_level_with_spin_orbit_per_eV_per_atom": 0.59, "dimensions_of_bonding": 3, "is_polar": false, "nearest_neighbours_Å": {"Fe–Fe": 2.45, "Hf–Fe": 2.87, "Ti–Fe": 2.87}, "neighbours": {"Hf": "12 Fe at 2.87 Å and 4 Ti at 3.00 Å", "Ti": "12 Fe at 2.87 Å and 4 Hf at 3.00 Å", "Fe": "6 Fe at 2.45 Å, 3 Ti at 2.87 Å and 3 Hf at 2.87 Å [icosahedron]"}, "lowest_mixture_of_other_formulas": [{"formula": "Hf3TiFe8", "space_group": "R3m", "share_of_atoms": 0.667, "formation_energy_eV_per_atom": -0.247, "structure_is_from": "Alexandria"}, {"formula": "TiFe2", "space_group": "Fd-3m", "share_of_atoms": 0.333, "formation_energy_eV_per_atom": -0.218, "structure_is_by_analogy": true}], "energy_above_that_mixture_meV_per_atom": -3}, "structure": {"cell": {"a": 6.934}, "sites": [["Hf", "4a", 0, 0, 0], ["Ti", "4c", 0.25, 0.25, 0.25], ["Fe", "16e", 0.6248, 0.6248, 0.6248]], "relaxed_in": "r²SCAN", "before_relaxation": {"source": "a calculated one from the Alexandria database", "space_group": "F-43m", "cell": {"a": 6.881}, "sites": [["Hf", "4a", 0, 0, 0], ["Ti", "4c", 0.25, 0.25, 0.25], ["Fe", "16e", 0.6247, 0.6247, 0.6247]]}}, "notes_on_the_results": {"notes": ["The TiFe₂ in the mixture lies 7 meV per atom below a measured form, which is in space group P6_3/mmc (COD 1539904).", "Learned potentials relaxed some other structures of this formula and put them higher, and DFT didn't calculate them, so one may still be lower. The nearest is in space group P-3m1, and is estimated to lie about 20 meV per atom higher.", "The relaxed crystal is itself among the listed phases, one built by analogy with a form of HfZrFe₄."]}, "run_times": {"relaxation_and_ground_state": ["The learned potential PET-OMat, first guess at the structure, which DFT may not use (6 atoms): 8 s on 4 vCPUs (Intel Xeon).", "r²SCAN single point, 5 runs (spin-polarised): from 12 s (6 atoms, 5×5×5 k-mesh) to 70 s (6 atoms, 8×8×8 k-mesh, light settings) on 4 vCPUs (AMD EPYC), summing to 3.6 min.", "r²SCAN single point (12 atoms, 256 k-points, spin-polarised, light settings): 36 s on 16 vCPUs (AMD EPYC).", "r²SCAN relaxation (6 atoms, 8×8×8 k-mesh, spin-polarised, 5 steps): 31 s on 4 vCPUs (AMD EPYC).", "r²SCAN relaxation, 2 runs (12 atoms, spin-polarised): 29 s (256 k-points, 3 steps) and 91 s (216 k-points, 8 steps) on 16 vCPUs (AMD EPYC).", "r²SCAN single point, 9 runs: from 8 s (6 atoms, 8×8×8 k-mesh, light settings) to 37 s (12 atoms, 256 k-points, spin-polarised, light settings) on 4 vCPUs (AMD EPYC), summing to 3.0 min.", "r²SCAN single point (12 atoms, 500 k-points, spin-polarised): 35 s on 16 vCPUs (AMD EPYC).", "r²SCAN single point with band energies (6 atoms, 1,024 k-points, bands at 108 k-points, spin-polarised): 34 s on 4 vCPUs (AMD EPYC).", "r²SCAN single point with density of states (6 atoms, 6×6×6 k-mesh, 12×12×12 k-mesh for the density of states, spin-polarised): 22 s on 4 vCPUs (AMD EPYC).", "r²SCAN+SOC single point with density of states (6 atoms, 6×6×6 k-mesh, 12×12×12 k-mesh for the density of states): 71 s on 16 vCPUs (AMD EPYC).", "Together these used 1.7 vCPU-hours."]}}